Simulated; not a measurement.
{"formula": "TiV3(PO4)6", "space_group": "R3", "property": "a calculation that gave no result", "of": {"calculation": "the electrons' response", "settings": {"functional": "hse06"}}, "method": {"name": "the electrons' response in HSE06, for the crystal as relaxed in r²SCAN+U (U = 1.4 eV on Ti and 1 eV on V)", "program": "dft"}, "notes": ["The remaining notes are on the crystal's structure and ground state.", "r²SCAN+U can choose the wrong magnetic order, or give one to a crystal that really has none.", "A U can give moments to a compound with one d electron that really has none, as it does the metal SrVO₃, and VO₂, whose ions really pair."], "caution": "The crystal's structure or ground state is in some doubt; see the notes after the results.", "structure": {"cell": {"a": 8.379, "c": 21.439}, "sites": [["Ti", "3a", 0, 0, 0.0004], ["V", "3a", 0, 0, 0.2209], ["V", "3a", 0, 0, 0.4986], ["V", "3a", 0, 0, 0.7181], ["P", "9b", 0.0024, 0.2827, 0.1097], ["P", "9b", 0.0576, 0.673, 0.277], ["O", "9b", -0.0018, 0.8183, 0.5503], ["O", "9b", 0.0604, 0.2107, 0.0544], ["O", "9b", 0.0589, 0.2103, 0.7681], ["O", "9b", 0.0035, 0.8235, 0.2692], ["O", "9b", 0.153, 0.4875, 0.1179], ["O", "9b", 0.1791, 0.7286, 0.6181], ["O", "9b", 0.1541, 0.4816, 0.8363], ["O", "9b", 0.1841, 0.7283, 0.3334]], "relaxed_in": "r²SCAN+U (U = 1.4 eV on Ti and 1 eV on V)", "starting_structure": "a calculated one from the Materials Project"}, "ground_state": {"method": "r²SCAN+U", "program": "dft", "energy_above_hull_meV_per_atom": 29, "magnetic_order": "ferromagnetic", "kind_of_order_is_decided_in_this_method": false}, "notes_on_the_results": {"notes": ["The electrons, or their response, did not reach self-consistency.", "The remaining notes are on the crystal's structure and ground state.", "The magnetic order is undecided, since the lowest states are too close to rank with confidence. The spins lie 8.4 Å or more apart and hardly couple, so they would be paramagnetic at all but the lowest temperatures."]}, "run_times": {"this_calculation": ["HSE06 single point (34 atoms, 25 k-points, spin-polarised): 4.6 min on 16 vCPUs (Intel Xeon).", "HSE06 DFPT permittivity and Born charges with their ground state, stopped by an error, 2 runs (34 atoms, 25 k-points, spin-polarised): 18 to 22 min each on 32 vCPUs (Intel Xeon).", "Together these used 23 vCPU-hours."]}}